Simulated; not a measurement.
{"title": "Next cycle's ligand exchange, on α-cristobalite SiO₂(101) with 4.9 single silanols per nm²: first ZrCl₄ binds at O–H and loses Cl as HCl; then H₂O replaces the grafted group's Cl with OH, releasing HCl (three times); and in this step AlMe₃ monomer binds at the grafted group's O–H and loses Me as CH₄", "sort": "next cycle's ligand exchange", "process": "Steps of this sort occur in a precursor's half-cycle of atomic layer deposition. These molecules and this surface are one of many combinations that were calculated for comparison, and need not be a working process.", "equation": "Zr–O–H* + AlMe₃ → Zr–O–AlMe₂* + CH₄", "notation": "A star marks what is bound to the surface. The atoms before a grafted atom count the surface's hydrogens that its ligands have taken, and it may be bonded to more. Me is methyl. AlMe₃ arrives as a monomer. Such compounds can form dimers or chains, and the energies leave out what it takes to part those.", "surface": "α-cristobalite SiO₂(101) with 4.9 single silanols per nm², carrying the product of O–H* + ZrCl₄ → O–ZrCl₃* + HCl, and then of O–ZrCl₃* + H₂O → O–ZrCl₂(OH)* + HCl, and then of O–ZrCl₂(OH)* + H₂O → O–ZrCl(OH)₂* + HCl, and then of O–ZrCl(OH)₂* + H₂O → O–Zr(OH)₃* + HCl. Its Zr atom is bonded to one O and one OH of the face's own", "molecules": ["ZrCl₄, zirconium tetrachloride", "H₂O, water", "AlMe₃, trimethylaluminium (TMA)", "CH₄, methane"], "series": [{"series": "on α-cristobalite SiO₂(101) with 4.9 single silanols per nm²: first ZrCl₄ binds at O–H and loses Cl as HCl; then H₂O replaces the grafted group's Cl with OH, releasing HCl (three times); and in this step MMe₃ binds at the grafted group's O–H and loses Me as CH₄", "what_changes": "the central atom M", "here": "Al (monomer)"}, {"series": "on α-cristobalite SiO₂(101) with 4.9 single silanols per nm², at a grafted M–OH: AlMe₃ monomer binds at O–H and loses Me as CH₄", "what_changes": "the hydroxide or amide that is grafted beneath", "here": "Zr(OH)₃"}], "method": {"slab": "The slab was cut from the bulk crystal, with two sheets of tetrahedra. Its lowest layers are held at the bulk's places, and their cut bonds are capped with H. Its top was annealed with the learned potential PET-MAD-S 1.6, and r²SCAN+rVV10 then chose among several forms. The cell has r²SCAN+rVV10's own lattice constants. For this record DFT relaxed all but the 40 held atoms of the slab's 118 (ZrSi₃₂H₁₈O₆₇), in a periodic cell of 12.86 by 12.86 Å at 99° (1.63 nm²) that is 27.5 Å high. Any DFT that went into making the slab beforehand, as for its lattice constants, was done in our DFT code, another plane-wave PAW code.", "dft": "Plane-wave PAW DFT in VASP 6.6.1, with a cutoff of 500 eV, the Γ point alone, Gaussian smearing of 0.01 eV and a dipole correction. Each gas is one molecule in a box, at the same cutoff. The PAW datasets are VASP's Al, C_GW_new, H_GW, O_GW_new, Si and Zr_sv_GW, whose projectors are applied in real space on slabs. Structures were converged on r²SCAN+rVV10's own forces, to 0.03 eV/Å unless a doubt says otherwise, by our optimiser, in which a learned potential only chooses the next point. Each energy is then a single point from a fresh start, with its total moment held at a whole number. Where a closed shell on a slab had orbitals that polarise easily, or a narrow gap, a start with opposed moments was tried too, and a triplet if that won, if the gap was narrow or, in r²SCAN+rVV10, if one atom had filled and empty levels close together. A molecule with a small gap was tried at other total moments. Other methods began from r²SCAN+rVV10's moments, and on a slab kept an open shell's total. The lowest state is given, and that search can miss a lower one. The values in HSE06-D3(BJ), rev-vdW-DF2 and RPBE are such single points on r²SCAN+rVV10's structures, and not those methods' own minima or saddles. RPBE has no dispersion term, so can put a state that dispersion binds, as it does a large adsorbed molecule, far too high. Short launches in RPBE start each run, seed its spins, and print the charges of r²SCAN+rVV10's orbitals, which they then hold still. Their energies and forces, of which VASP can warn, aren't used.", "search": "Paths were searched with the potential PET-MAD (PET-MAD-S 1.6, learned from r²SCAN without spin), with D3(BJ) added. From 8 choices of reacting atoms it relaxed 214 poses with the bonds half made, tried to climb from 32 of them to saddles, and drove the bonds from 20 other starts, and found 47 paths, repeats included. The choices were of these sorts: at an OH bonded to one Zr, with that group's own hydrogen; at an OH bonded to one Zr, with the proton of a neighbour, an OH bonded to one Zr. A second learned potential made 182 further searches for saddles and relaxed 200 poses of the adsorbed gas. The path that is given began as the second potential's proposal. 8 of the lowest paths were then tried in DFT. Each saddle has a negative curvature in DFT, and was followed down on both sides. A lower path, or another reaction altogether, may exist. Any barrier between the gas and the path's start wasn't searched for in DFT.", "zero_point_terms": "They are harmonic, from the vibrations of 18 atoms at and around the reacting bonds, with all the others held. Each is for r²SCAN+rVV10's own states, and needn't suit a method whose value is between others. DFT's are from central differences of 0.03 Å, which soften the turning of an X–H, so that a free H₂'s or HF's reads up to about 200i cm⁻¹. "}, "known_errors": ["This sort of step missed our check against measurements. Against 4 measured apparent activation energies, of silanes with silica's OH and of water with Al–CH₃, with zero-point terms added, r²SCAN+rVV10 was off by 0.27 eV on average (31% of their mean size), and too low in 2. On the same structures the error was 0.26 eV (30%) in HSE06-D3(BJ), 0.28 eV (33%) in rev-vdW-DF2, 0.48 eV (56%) in RPBE. Of 5 differences over 0.3 eV between those cases, r²SCAN+rVV10 had the right sign in 3, and was off by 0.45 eV (55%) on average. One reference was measured in supercritical CO₂, and one is our slope through two measured rates. No barrier of a metal precursor, or on a nitride, was checked. As a rough test of energies, one molecule's ligand exchanges in r²SCAN+rVV10 released this share of a whole cycle's measured heat, which includes the film's condensation: 72% for Al₂O₃. These checks, and any counts of repeated searches, are from calculations in our DFT code, another code. On our DFT code's structures for 81 cases, VASP's barriers and energies differed from that code's by a mean 0.016 eV in r²SCAN+rVV10 (1.4% of their mean size), by 0.009 eV or less in HSE06-D3(BJ) and RPBE (under 1%), and by 0.031 eV in rev-vdW-DF2 (3%). In the 38 quickest of 64 cases that were repeated whole, r²SCAN+rVV10's values differed by a median 0.013 eV (1%). But three of those searches ended with another path or site, and had values up to fourfold, or 1.5 eV, apart.", "In 97 random steps of this kind, searched with one potential, a second search with twice the tries found a path more than 0.1 eV lower, or one with no barrier, in 16, where barriers averaged 0.9 eV. Three slower ones hadn't ended, and neither search can find a mechanism that wasn't among its routes.", "In our DFT code, a finer k-mesh moved barriers and reaction energies by under 0.01 eV on average (under 1%), and by 0.17 eV at most.", "Energies are electronic ones, extrapolated to no smearing, with no zero-point, thermal or entropy terms and no spin–orbit coupling. They hold for this slab and coverage, and the slab's size wasn't varied for this case."], "doubts": ["Some of these results are doubtful; see the notes after them."], "reacting_bonds": {"site_and_mechanism": "at an OH bonded to one Zr, with the proton of a neighbour, an OH bonded to one Zr", "bonds_to_form": ["H115–C124", "Al119–O116"], "bonds_to_break": ["O114–H115", "Al119–C124"], "pairs_that_the_search_drew_together": ["H118–O114"], "bonds_free_to_break_or_stay": ["O116–H118"]}, "outcome": "Two saddles were found on the path.", "values": [{"quantity": "barrier", "definition": "The energy of saddle 1 less that of the adsorbed complex. It's the path's largest rise from a minimum to a later saddle. The path itself starts 0.40 eV above the latter, and no barrier between those two was calculated.", "eV": null}, {"quantity": "saddle's energy from the gas", "definition": "The energy of saddle 1 less that of the reactants apart. It's negative where the saddle lies below the gas's level.", "eV": null}, {"quantity": "reverse barrier", "definition": "The energy of saddle 1 less that of the path's end. It's the largest such rise on the way back from the path's end.", "eV": null}, {"quantity": "adsorption energy", "definition": "The energy of the adsorbed complex less that of the reactants apart. It's negative where the gas binds, before it reacts. Only places near the reacting sites were searched.", "eV": {"r²SCAN+rVV10": -1.65, "HSE06-D3(BJ)": -1.51, "rev-vdW-DF2": -1.4, "RPBE": -0.47}, "agreement": "The slab's 3 methods with dispersion agree on the sign, and span 0.25 eV, or 15% of r²SCAN+rVV10's value. RPBE, without dispersion, has the same sign as r²SCAN+rVV10.", "zero_point_term_to_add_eV": {"r²SCAN+rVV10": 0.08}}, {"quantity": "reaction energy", "definition": "The energy of the products apart less that of the reactants apart. It's negative where the step releases energy. The surface after was relaxed from this path's end, and may not be in its lowest form.", "eV": {"r²SCAN+rVV10": -2.6, "HSE06-D3(BJ)": -2.5, "rev-vdW-DF2": -2.39, "RPBE": -1.94}, "agreement": "The slab's 3 methods with dispersion agree on the sign, and span 0.21 eV, or 8% of r²SCAN+rVV10's value. RPBE, without dispersion, has the same sign as r²SCAN+rVV10.", "zero_point_term_to_add_eV": {"r²SCAN+rVV10": 0.09}}, {"quantity": "reaction energy to the lowest product found", "definition": "The same equation's energy, to the lowest product of a separate search over sites and conformers, which a learned potential proposed and DFT relaxed. No path to that product was calculated. This case's series take this value. Its route or site, before it relaxed: at an OH on Zr, with the proton of a neighbour, an OH bonded to one Si, with the protons on and beside the graft free to move. In it O104 is bonded to Si81, Al119 and Zr111; O105 is bonded to Si82 and Zr111; O112 is bonded to H117, H113 and Zr111; H113 is bonded to O112; O114 is bonded to H115 and Zr111; H115 is bonded to O114; O116 is bonded to H118, Al119 and Zr111; H117 is bonded to O112; H118 is bonded to O116; Al119 is bonded to O116, O104, C128 and C124.", "eV": {"r²SCAN+rVV10": -3.53, "HSE06-D3(BJ)": -3.31, "rev-vdW-DF2": -3.21, "RPBE": -2.36}, "agreement": "The slab's 3 methods with dispersion agree on the sign, and span 0.32 eV, or 9% of r²SCAN+rVV10's value. RPBE, without dispersion, has the same sign as r²SCAN+rVV10."}, {"quantity": "reaction energy before anything leaves", "definition": "The energy of the path's end less that of the reactants apart.", "eV": {"r²SCAN+rVV10": -2.16, "HSE06-D3(BJ)": -2.08, "rev-vdW-DF2": -2.02, "RPBE": -1.19}, "agreement": "The slab's 3 methods with dispersion agree on the sign, and span 0.14 eV, or 6% of r²SCAN+rVV10's value. RPBE, without dispersion, has the same sign as r²SCAN+rVV10.", "zero_point_term_to_add_eV": {"r²SCAN+rVV10": 0.08}}, {"quantity": "desorption energy of what leaves", "definition": "The energy of the products apart less that of the path's end. It includes the surface's relaxation afterwards, and no barrier to it was searched for.", "eV": {"r²SCAN+rVV10": -0.44, "HSE06-D3(BJ)": -0.42, "rev-vdW-DF2": -0.37, "RPBE": -0.76}, "agreement": "The slab's 3 methods with dispersion agree on the sign, and span 0.07 eV, or 16% of r²SCAN+rVV10's value. RPBE, without dispersion, has the same sign as r²SCAN+rVV10.", "zero_point_term_to_add_eV": {"r²SCAN+rVV10": 0.01}}], "notes": ["Where two minima follow each other on the path, the saddle between them wasn't located. They can differ in conformation or in bonding.", "DFT's first path began with a bond already parted or formed, and the way there raised its top to -0.50 eV from the reactants apart in r²SCAN+rVV10. It then tried the proposed paths that start whole and whose saddles lay below that. That gave a path whose saddles and end reach -0.69 eV, and whose last energy, with any further reactions, is -2.01 eV. It was less sound or not clearly better, so this record gives the first. The first's last energy is -2.60 eV.", "In the search for the lowest product the protons around the graft could move. So its bridging O usually keeps an H, with a neighbouring group having lost one instead, and the graft can gain a further bond to the surface. The equation shows neither.", "No rate is given, since the barrier or the vibrations that were calculated don't support one.", "HSE06-D3(BJ)'s exact exchange is on VASP's coarser grid (PRECFOCK = Fast). "], "states": {"about": "All of these are r²SCAN+rVV10's, unless a key names another method. An atom's number is its place in the cell, and a bonded neighbour is any atom within about 1.3 times the sum of the covalent radii, which at a saddle can be a mere contact. Energies count from the surface before the step, with any arriving gas far away. An imaginary wavenumber is from DFT's curvature along a direction that the optimiser's model gave, so its size is roughly a lower limit. Stiff vibrations are the harmonic ones above 1300 cm⁻¹, of the atoms around the reacting bonds alone. A slab's gap and edges are those of the whole thin slab at its k-points, surface states and underside included, so they aren't the material's own. Where a molecule has no bound empty level, its LUMO is a state of its box. The dipole is the whole cell's, and is positive where its positive end is on top. Bader's charges are from VASP's smooth valence density, in basins that critic2 found, and in tests lay up to 0.23 e from those of our DFT code (about 6% of Si's, and 10% of H's). ", "in_order": [{"state": "the surface before the step", "is": "a minimum", "lengths_Å": {"O114–H115": 0.96, "H118–O114": 2.85, "O116–H118": 0.96}, "stiff_vibrations_per_cm": [3800, 3913], "bonded_neighbours_Å": {"O114": "H115 0.96, Zr111 1.92", "H115": "O114 0.96", "O116": "H118 0.96, Zr111 2.05", "H118": "O116 0.96"}, "bader_charges_e": {"O114": -1.32, "H115": 0.69, "O116": -1.35, "H118": 0.68}, "gap_eV": {"r²SCAN+rVV10": 6.41, "HSE06-D3(BJ)": 7.47}, "band_edges_from_the_vacuum_eV": {"r²SCAN+rVV10": {"highest_filled": -7.67, "lowest_empty": -1.26}, "HSE06-D3(BJ)": {"highest_filled": -8.6, "lowest_empty": -1.13}}, "dipole_e_Å": 0.38}, {"state": "the arriving gas", "is": "a molecule of AlC₃H₉", "lengths_Å": {"Al119–C124": 1.95}, "bonded_neighbours_Å": {"Al119": "C124 1.95, C120 1.95, C128 1.95", "C124": "H125 1.09, H126 1.10, H127 1.10, Al119 1.95"}, "bader_charges_e": {"Al119": 2.25, "C124": -0.66}, "homo_lumo_gap_eV": {"r²SCAN+rVV10": 5.73, "HSE06-D3(BJ)": 6.39}}, {"state": "the adsorbed complex", "is": "a minimum off the path, the lowest that was found with the gas whole, which may lie at another site", "energy_eV": -1.65, "lengths_Å": {"Al119–C124": 1.95, "Al119–O116": 1.83, "Al119–Zr111": 3.09}, "bonded_neighbours_Å": {"Zr111": "O114 1.91, O98 1.98, O112 2.01, O116 2.13, O104 2.49, C128 2.59", "O116": "H118 0.97, Al119 1.83, Zr111 2.13", "Al119": "O116 1.83, C124 1.95, C120 1.99, C128 2.05", "C124": "H126 1.10, H125 1.10, H127 1.10, Al119 1.95"}, "bader_charges_e": {"Zr111": 2.67, "O116": -1.46, "Al119": 2.33, "C124": -0.7, "sum over the atoms from the gas": 0.1}, "gap_eV": {"r²SCAN+rVV10": 4.78, "HSE06-D3(BJ)": 5.62}, "dipole_e_Å": -0.07, "other_bonds_since_the_reactants": "Zr111–C128 formed"}, {"state": "the path's start", "is": "a minimum", "energy_eV": -1.24, "lengths_Å": {"H115–C124": 5.62, "Al119–O116": 1.9, "O114–H115": 0.96, "Al119–C124": 1.97, "H118–O114": 2.3, "O116–H118": 0.97}}, {"state": "saddle 1", "is": "a saddle", "energy_eV": -0.5, "lengths_Å": {"H115–C124": 5.31, "Al119–O116": 1.83, "O114–H115": 0.96, "Al119–C124": 1.97, "H118–O114": 1.19, "O116–H118": 1.27}, "angles_deg": {"O114–H115–C124": 34, "Al119–C124–H115": 61, "C124–Al119–O116": 107, "H118–O116–Al119": 133}, "imaginary_wavenumber_per_cm": 1091, "bonded_neighbours_Å": {"O114": "H115 0.96, H118 1.19, Zr111 2.16", "H115": "O114 0.96", "O116": "Al119 1.83, Zr111 1.99", "H118": "O114 1.19, Zr111 2.15", "Al119": "O116 1.83, C124 1.97, C120 2.00, C128 2.05", "C124": "H127 1.10, H125 1.10, H126 1.10, Al119 1.97"}, "bader_charges_e": {"O114": -1.33, "H115": 0.68, "O116": -1.4, "H118": 0.65, "Al119": 2.33, "C124": -0.6}, "gap_eV": {"r²SCAN+rVV10": 3.4, "HSE06-D3(BJ)": 4.4}, "dipole_e_Å": -0.14}, {"state": "intermediate 1", "is": "a minimum", "energy_eV": -0.97, "lengths_Å": {"H115–C124": 6.08, "Al119–O116": 1.83, "O114–H115": 0.97, "Al119–C124": 1.97, "H118–O114": 0.97, "O116–H118": 2.71}}, {"state": "intermediate 2", "is": "a minimum", "energy_eV": -0.97, "lengths_Å": {"H115–C124": 1.77, "Al119–O116": 1.82, "O114–H115": 1.02, "Al119–C124": 2.05, "H118–O114": 0.96, "O116–H118": 3.61}}, {"state": "saddle 2", "is": "a saddle", "energy_eV": -0.95, "lengths_Å": {"H115–C124": 1.53, "Al119–O116": 1.8, "O114–H115": 1.12, "Al119–C124": 2.11, "H118–O114": 0.96, "O116–H118": 3.6}, "angles_deg": {"O114–H115–C124": 167, "Al119–C124–H115": 78, "C124–Al119–O116": 110, "H118–O116–Al119": 89}, "imaginary_wavenumber_per_cm": 398, "bonded_neighbours_Å": {"O114": "H118 0.96, H115 1.12, Zr111 2.14", "H115": "O114 1.12", "O116": "Al119 1.80, Zr111 1.88", "H118": "O114 0.96", "Al119": "O116 1.80, C128 1.96, C120 1.99, C124 2.11", "C124": "H125 1.10, H126 1.10, H127 1.10, Al119 2.11"}, "bader_charges_e": {"O114": -1.32, "H115": 0.57, "O116": -1.36, "H118": 0.67, "Al119": 2.34, "C124": -0.6}, "gap_eV": {"r²SCAN+rVV10": 3.94, "HSE06-D3(BJ)": 4.92}, "dipole_e_Å": -0.08}, {"state": "the path's end", "is": "a minimum", "energy_eV": -2.16, "lengths_Å": {"H115–C124": 1.09, "Al119–O116": 1.73, "O114–H115": 2.65, "Al119–C124": 3.07, "H118–O114": 0.96, "O116–H118": 3.86}, "bonded_neighbours_Å": {"O114": "H118 0.96, Zr111 1.95", "H115": "C124 1.09", "O116": "Al119 1.73, Zr111 1.99", "H118": "O114 0.96", "Al119": "O116 1.73, C128 1.94, C120 1.95", "C124": "H127 1.09, H125 1.09, H126 1.09, H115 1.09"}, "bader_charges_e": {"O114": -1.27, "H115": 0.01, "O116": -1.47, "H118": 0.63, "Al119": 2.3, "C124": -0.04}, "gap_eV": {"r²SCAN+rVV10": 5.15, "HSE06-D3(BJ)": 5.9}, "dipole_e_Å": 0.21}, {"state": "the surface after the step", "is": "a minimum", "lengths_Å": {"Al119–O116": 1.81, "H118–O114": 0.96, "O116–H118": 3.44}, "bonded_neighbours_Å": {"O114": "H118 0.96, Al119 1.89, Zr111 2.11", "O116": "Al119 1.81, Zr111 1.95", "H118": "O114 0.96", "Al119": "O116 1.81, O114 1.89, C128 1.95, C120 1.97"}, "bader_charges_e": {"O114": -1.41, "O116": -1.4, "H118": 0.65, "Al119": 2.36}, "gap_eV": {"r²SCAN+rVV10": 4.31, "HSE06-D3(BJ)": 5.32}, "band_edges_from_the_vacuum_eV": {"r²SCAN+rVV10": {"highest_filled": -6.08, "lowest_empty": -1.77}, "HSE06-D3(BJ)": {"highest_filled": -6.7, "lowest_empty": -1.38}}, "dipole_e_Å": 0.21, "other_bonds_since_the_reactants": "O114–Al119 formed"}, {"state": "the leaving gas", "is": "a molecule of CH₄", "lengths_Å": {"H115–C124": 1.09}, "bonded_neighbours_Å": {"H115": "C124 1.09", "C124": "H126 1.09, H115 1.09, H125 1.09, H127 1.09"}, "bader_charges_e": {"H115": -0.01, "C124": 0.06}, "homo_lumo_gap_eV": {"r²SCAN+rVV10": 9.67, "HSE06-D3(BJ)": 10.15}}]}, "structures": {"about": "Positions in Å of the reacting groups and the atoms that hold them, with the vacuum along +z. The slab is periodic in its plane, so two bonded atoms may be printed a cell apart. The minima and saddles are r²SCAN+rVV10's.", "the path's start": "Zr111 2.75 11.47 15.40; O114 1.53 10.92 16.80; H115 0.61 10.86 17.06; O116 4.08 10.17 16.41; H118 3.52 9.83 17.13; Al119 5.87 9.72 16.89; C120 6.04 7.75 16.62; H121 5.07 7.25 16.55; H122 6.51 7.32 17.51; H123 6.65 7.40 15.78; C124 5.93 10.27 18.78; H125 5.19 9.76 19.40; H126 5.77 11.35 18.92; H127 6.90 10.05 19.23; C128 7.10 10.84 15.76; H129 7.06 11.92 15.95; H130 8.06 10.53 16.21; H131 7.26 10.71 14.68", "saddle 2": "Zr111 2.70 11.45 15.32; O114 1.18 11.03 16.75; H115 1.25 9.96 17.08; O116 3.50 9.92 16.05; H118 0.26 11.31 16.76; Al119 3.07 8.48 17.04; C120 3.23 6.85 15.90; H121 2.71 6.90 14.93; H122 2.77 6.00 16.43; H123 4.26 6.51 15.71; C124 1.01 8.50 17.51; H125 0.31 8.23 16.72; H126 0.45 8.97 18.32; H127 1.32 7.55 17.96; C128 4.06 8.49 18.73; H129 3.86 9.39 19.33; H130 3.81 7.64 19.37; H131 5.14 8.46 18.57", "the path's end": "Zr111 2.62 11.34 15.34; O114 1.44 11.27 16.89; H115 0.29 8.90 16.63; O116 3.39 9.51 15.60; H118 1.01 11.94 17.43; Al119 2.96 8.16 16.59; C120 3.07 6.41 15.73; H121 2.64 6.41 14.72; H122 2.55 5.65 16.31; H123 4.11 6.08 15.62; C124 0.00 8.28 15.77; H125 0.50 8.64 14.87; H126 -1.07 8.39 15.63; H127 0.24 7.23 15.94; C128 2.70 8.43 18.49; H129 2.17 9.36 18.70; H130 2.14 7.61 18.95; H131 3.66 8.48 19.02"}, "notes_on_the_results": {"doubts": ["The path's start lies 0.40 eV above the adsorbed complex. No path up to it was converged, so a higher saddle may lie there. Or a much easier way may start from that complex.", "The products apart lie below the path's end, so the surface or the molecule has rearranged, and the desorption energy is no plain binding energy."]}, "run_times": ["search for the lowest product with the learned potential PET-MAD and D3(BJ), 5 runs (117 to 131 atoms): 646 to 877 s each on 16 vCPUs (AMD EPYC).", "first guesses at the step's saddles with the learned potential PET-MAD and D3(BJ), 5 runs (117 to 131 atoms): 331 to 599 s each on 16 vCPUs (AMD EPYC, Intel Xeon).", "relaxations with a learned potential, and not DFT, 6 runs (115 to 131 atoms): 37 to 68 s each on one shared H100.", "checks of the proposed structures with the learned potential PET-MAD and D3(BJ), 6 runs (117 to 131 atoms): 30 to 282 s each on 8 vCPUs (AMD EPYC, Intel Xeon).", "r²SCAN+rVV10 relaxation in VASP, with the learned potential PET-MAD choosing the steps, 33 runs (112 to 131 atoms): 310 to 2,236 s each on 32 vCPUs (AMD EPYC, Intel Xeon).", "r²SCAN+rVV10 single point in VASP, after a rough start in RPBE, 42 runs (112 to 131 atoms): 262 to 1,232 s each on 32 vCPUs (AMD EPYC, Intel Xeon).", "r²SCAN+rVV10 relaxation of a molecule in VASP, with the learned potential PET-MAD choosing the steps, 6 runs (3 to 13 atoms): 72 to 1,055 s each on 8 vCPUs (AMD EPYC, Intel Xeon).", "r²SCAN+rVV10 single point of a molecule in VASP, after a rough start in RPBE, 6 runs (3 to 13 atoms): 78 to 165 s each on 8 vCPUs (AMD EPYC, Intel Xeon).", "search for the step's paths with the learned potential PET-MAD and D3(BJ) (131 atoms): 4,422 s on 16 vCPUs (Intel Xeon).", "searches for saddles and their ends with a learned potential, and not DFT, 3 runs (131 atoms): 24 to 230 s each on one shared H100.", "turning groups about their bonds, with no energies: 2 s on 4 vCPUs (Intel Xeon).", "r²SCAN+rVV10 search for saddles and their ends in VASP, with the learned potential PET-MAD choosing the steps, 4 runs (131 atoms): 7,222 to 11,822 s each on 32 vCPUs (AMD EPYC, Intel Xeon).", "relaxations with the learned potential PET-MAD and D3(BJ), 2 runs (126 atoms): 150 to 192 s each on 16 vCPUs (AMD EPYC, Intel Xeon).", "rev-vdW-DF2 single point in VASP, after a rough start in RPBE, 10 runs (118 to 131 atoms): 483 to 1,447 s each on 16 vCPUs (AMD EPYC, Intel Xeon).", "RPBE single point in VASP, after a rough start in RPBE, 10 runs (118 to 131 atoms): 372 to 827 s each on 16 vCPUs (AMD EPYC, Intel Xeon).", "HSE06-D3(BJ) single point in VASP, after a rough start in RPBE, 10 runs (118 to 131 atoms): 411 to 2,667 s each on 32 vCPUs (AMD EPYC, Intel Xeon).", "rev-vdW-DF2 single point of a molecule in VASP, after a rough start in RPBE, 3 runs (5 to 13 atoms): 28 to 67 s each on 8 vCPUs (AMD EPYC).", "RPBE single point of a molecule in VASP, after a rough start in RPBE, 3 runs (5 to 13 atoms): 16 to 40 s each on 8 vCPUs (AMD EPYC).", "HSE06-D3(BJ) single point of a molecule in VASP, after a rough start in RPBE, 3 runs (5 to 13 atoms): 25 to 89 s each on 8 vCPUs (AMD EPYC).", "r²SCAN+rVV10 force constants by finite differences in VASP, 11 runs (118 to 131 atoms): 2,860 to 14,857 s each on 32 vCPUs (AMD EPYC, Intel Xeon).", "r²SCAN+rVV10 force constants by finite differences in VASP, 3 runs (5 to 13 atoms): 495 to 3,906 s each on 8 vCPUs (AMD EPYC)."]}